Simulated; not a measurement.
{"formula": "Y2Ir3GaSi4", "space_group": "P-4m2", "property": "optical response and colour of a metal", "method": {"name": "r²SCAN", "program": "dft", "known_error": "In our tests on 21 metals, its reflectance near 633 nm missed the measured one by 4 percentage points in the median, but by 19 to 28 in copper, TiN and AuAl₂, and in an earlier test by 38 in VN."}, "notes": ["The spectrum is that of independent particles, without local fields or spin–orbit coupling. The free electrons' damping isn't calculated, but taken as 0.1 eV. The transitions between bands are smeared by 0.1 eV, and their lifetimes, which would smooth peaks and dips, are left out.", "A reflectance is a flat surface's at normal incidence, and the colour is that of its mirror reflection in daylight. They and ε are means over polarisations. The film is free-standing and has that mean ε, and the sunlight is AM1.5G. The sphere is far smaller than the wavelength, and a value for a range is a mean over photon energy.", "The lowest plasmon is taken as the first energy at which ε₁ rises through zero with an ε₂ under 2, or under 5 if that zero is sharp. The strongest peak of energy loss can lie far higher. Over 8 eV ε₁ often grazes zero, so the plasmon can be many eV wide, and another zero could have counted. Its energy hasn't been tested against measurement."], "structure": {"cell": {"a": 4.083, "c": 10.1}, "sites": [["Y", "2g", 0, 0.5, 0.2559], ["Ir", "1a", 0, 0, 0], ["Ir", "2g", 0, 0.5, 0.6246], ["Ga", "1b", 0.5, 0.5, 0], ["Si", "1c", 0.5, 0.5, 0.5], ["Si", "1d", 0, 0, 0.5], ["Si", "2g", 0, 0.5, 0.8567]], "relaxed_in": "r²SCAN", "starting_structure": "a calculated one from the Alexandria database"}, "values": {"unscreened_plasma_energy_of_free_electrons_eV": 4.48, "least_unscreened_plasma_energy_over_polarisations_eV": 2.57, "polarisation_of_plasmon_and_onset": "across c", "lowest_plasmon_eV": 18.44, "interband_onset_eV": null, "reflectance_percent": {"450 nm": 40, "550 nm": 45, "633 nm": 54, "650 nm": 55}, "permittivity_at_633_nm": {"ε1": -3.6, "ε2": 15}, "interband_ε2": {"0.5 eV": 74, "0.75 eV": 41, "1 eV": 28, "1.25 eV": 22, "1.5 eV": 20, "2 eV": 14, "3 eV": 11, "5 eV": 8.4}, "plasmonic_quality_−ε1/ε2_at_633_nm": 0.24, "colour_CIELAB": {"L*": 74, "a*": 4, "b*": 7, "C*": 8}, "sunlight_absorbed_by_an_opaque_piece_percent": 42, "daylight_through_a_10_nm_film_percent": 35, "width_of_hyperbolic_range_eV": 0.0, "absorption_of_a_small_sphere_in_water_um2_per_um3": {"400 to 700 nm": 19, "700 to 1350 nm": 6.0}, "mean_interband_ε2_from_800_to_2500_nm": 33}, "ground_state": {"method": "r²SCAN", "program": "dft", "energy_above_hull_meV_per_atom": 87, "magnetic_order": "none"}, "notes_on_the_results": {"notes": ["The free electrons' plasma energy is 4.48 eV (5.2 across c and 2.6 along c). The plasmon is given for light polarised across c, where the crystal conducts best. That polarisation's ε₁ first rises through zero at 2.46 eV, but with an ε₂ of 10 that is too damped to count as a plasmon. The lowest zero that is sharp, or has little loss, is the plasmon at 18.44 eV.", "For light polarised across c, the ε₂ of the transitions between bands is already over 1 at 0.3 eV, the lowest energy that is looked at, so no onset is given. A clear window, in which it stays under 1 just above the plasmon, is looked for only where the plasmon lies under 5 eV.", "At 633 nm, depending on the polarisation, it reflects 53% across c and 56% along c, a contrast of 3 points.", "The absorption of a small sphere of it in water has no strong, clear peak between 0.5 and 5 eV, but rises to 47 μm² per μm³ by 5 eV. The sphere's plasmon needs ε₁ near −3.5 and a small ε₂.", "From 5.56 eV to 6.54 eV, ε₁ is negative for one polarisation and positive for another, and that is the widest of several such stretches. But to count as hyperbolic it has to be larger in size than ε₂ in both, and no such range is 0.05 eV wide. Within that stretch it comes nearest at 6.24 eV, where ε is 0.80 + 7.0i across c and −0.82 + 7.5i along c."]}, "run_times": {"this_property": ["r²SCAN single point with independent-particle optics (10 atoms, 384 k-points, 192-point k-mesh for the optics, 130 bands, k·p interpolation between the k-points): 64 s on 4 vCPUs (AMD EPYC)."]}}